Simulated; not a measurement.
{"formula": "AlSbSe3", "space_group": "Cmc2_1", "property": "Raman spectrum", "method": {"name": "harmonic modes at Γ, from force constants by displacements in r²SCAN+rVV10, and Born charges and Raman tensors by perturbation theory in r²SCAN, with Placzek's formula for a powder's areas at 532 nm and 300 K, off resonance", "program": "The DFT code, with our own scripts for the modes, their symmetries and their areas", "known_error": "In our tests on 40 insulators, half of 110 measured Raman lines were met within 1.4%, and nine in ten within 7%; the line of largest area was the one that is measured strongest in 8 of 10 crystals (whose spectra we took from memory), and no efficiency was set against a measured one."}, "notes": ["Strongest means of largest area. Widths aren't calculated, and a narrow line may stand taller.", "Only a few kinds of bond are examined in naming a mode's motion, so it may also stretch others.", "Stability away from Γ wasn't calculated.", "The values leave out spin–orbit coupling.", "The remaining notes are on the crystal's structure and ground state.", "The gap in r²SCAN+rVV10 is typically 20 to 30% too narrow, by our tests.", "With spin–orbit coupling a gap in r²SCAN+rVV10 is usually too narrow, so it needn't be nearer the real one than the gap without."], "caution": "Some of these results are doubtful; see the notes after them.", "structure": {"cell": {"a": 3.969, "b": 21.925, "c": 6.336}, "sites": [["Al", "4a", 0, 0.1111, 0], ["Sb", "4a", 0, 0.3423, 0.0627], ["Se", "4a", 0, 0.0859, 0.3596], ["Se", "4a", 0, 0.2091, 0.8424], ["Se", "4a", 0, 0.4365, 0.3355]], "relaxed_in": "r²SCAN+rVV10", "starting_structure": "a calculated one from the Alexandria database"}, "values": {"lines_allowed_by_symmetry": 27, "strongest_line_cm-1": 194, "strongest_line_percent_of_area": 34, "strongest_line_efficiency_1e-9_per_cm_per_sr": 5000, "total_efficiency_1e-9_per_cm_per_sr": 15000, "lines": [{"frequency_cm-1": 18, "symmetry": "A2", "area_percent_of_strongest": null, "kinetic_energy_and_motion": "Se 56%, Sb 38%"}, {"frequency_cm-1": 27, "symmetry": "B2", "area_percent_of_strongest": null, "kinetic_energy_and_motion": "Se 63%, Sb 29%"}, {"frequency_cm-1": 49, "symmetry": "A1", "area_percent_of_strongest": null, "kinetic_energy_and_motion": "Se 70%, Sb 21%"}, {"frequency_cm-1": 66, "symmetry": "A2", "area_percent_of_strongest": 13, "kinetic_energy_and_motion": "Sb 59%, Se 34%"}, {"frequency_cm-1": 71, "symmetry": "A1", "area_percent_of_strongest": 9, "kinetic_energy_and_motion": "Se 64%, Sb 27%"}, {"frequency_cm-1": 75, "symmetry": "B1", "area_percent_of_strongest": 2, "kinetic_energy_and_motion": "Sb 63%, Se 30%"}, {"frequency_cm-1": 77, "symmetry": "B2", "area_percent_of_strongest": 12, "kinetic_energy_and_motion": "Se 70%, Sb 18%"}, {"frequency_cm-1": 105, "symmetry": "A2", "area_percent_of_strongest": "<1", "kinetic_energy_and_motion": "Se 87%"}, {"frequency_cm-1": 108, "symmetry": "B1", "area_percent_of_strongest": 3, "kinetic_energy_and_motion": "Se 88%"}, {"frequency_cm-1": 111, "symmetry": "A1", "area_percent_of_strongest": 5, "kinetic_energy_and_motion": "Se 63%, Sb 31%"}, {"frequency_cm-1": 119, "symmetry": "B2", "area_percent_of_strongest": "<1", "kinetic_energy_and_motion": "Se 73%, Sb 23%"}, {"frequency_cm-1": 131, "symmetry": "A2", "area_percent_of_strongest": "<1", "kinetic_energy_and_motion": "Se 97%"}, {"frequency_cm-1": 133, "symmetry": "B1", "area_percent_of_strongest": 3, "kinetic_energy_and_motion": "Se 95%"}, {"frequency_cm-1": 142, "symmetry": "B2", "area_percent_of_strongest": 23, "kinetic_energy_and_motion": "Se 86%"}, {"frequency_cm-1": 144, "symmetry": "A1", "area_percent_of_strongest": 10, "kinetic_energy_and_motion": "Se 96%"}, {"frequency_cm-1": 156, "symmetry": "A1", "area_percent_of_strongest": 5, "kinetic_energy_and_motion": "Sb 53%, Se 47%"}, {"frequency_cm-1": 164, "symmetry": "B2", "area_percent_of_strongest": 4, "kinetic_energy_and_motion": "Sb 53%, Se 47%"}, {"frequency_cm-1": 194, "symmetry": "A1", "area_percent_of_strongest": 100, "kinetic_energy_and_motion": "Se 89%"}, {"frequency_cm-1": 194, "symmetry": "B2", "area_percent_of_strongest": 39, "kinetic_energy_and_motion": "Se 81%, Sb 16%"}, {"frequency_cm-1": 199, "symmetry": "B2", "area_percent_of_strongest": 21, "kinetic_energy_and_motion": "Se 85%"}, {"frequency_cm-1": 201, "symmetry": "A1", "area_percent_of_strongest": 29, "kinetic_energy_and_motion": "Se 75%, Sb 21%"}, {"frequency_cm-1": 277, "symmetry": "B1", "area_percent_of_strongest": "<1", "kinetic_energy_and_motion": "Al 75%, Se 25%; stretches Al–Se"}, {"frequency_cm-1": 277, "symmetry": "A2", "area_percent_of_strongest": 2, "kinetic_energy_and_motion": "Al 75%, Se 25%; stretches Al–Se"}, {"frequency_cm-1": 343, "symmetry": "B2", "area_percent_of_strongest": 2, "kinetic_energy_and_motion": "Al 78%, Se 20%; stretches Al–Se"}, {"frequency_cm-1": 345, "symmetry": "A1", "area_percent_of_strongest": 3, "kinetic_energy_and_motion": "Al 77%, Se 20%; stretches Al–Se"}, {"frequency_cm-1": 407, "symmetry": "A1", "area_percent_of_strongest": 4, "kinetic_energy_and_motion": "Al 84%; stretches Al–Se"}, {"frequency_cm-1": 408, "symmetry": "B2", "area_percent_of_strongest": 1, "kinetic_energy_and_motion": "Al 84%; stretches Al–Se"}], "optical_modes_by_where_symmetry_allows_them": {"Raman": "5A2", "Raman and infrared": "9A1 + 4B1 + 9B2"}, "mean_electronic_permittivity": 8.3}, "ground_state": {"method": "r²SCAN+rVV10", "program": "dft", "energy_above_hull_meV_per_atom": 32, "magnetic_order": "none"}, "notes_on_the_results": {"notes": ["Its lines under 50 cm⁻¹ aren't counted among the strongest, in the shares or in the efficiencies. They lie close to the laser's own line, and their areas go nearly as the inverse square of an unsure frequency. As calculated, and in percent of the strongest line above 50 cm⁻¹, those areas are 236 at 18, under 1 at 27 and 70 at 49 cm⁻¹.", "A spectrum might not resolve the strongest and the line at 193.7 cm⁻¹. As one line, they would have an efficiency of 6914 × 10⁻⁹ per cm and steradian, but only vibrations that symmetry makes equal count as one line here.", "In the vibration at 194 cm⁻¹, with the largest move of an atom taken as 0.1 Å, the first-order changes of length include +0.04 to +0.09 Å for Al–Se (2.34 to 2.47 Å long, and changing most at 2.37) and 0.00 to +0.12 Å for Sb–Se (2.69 to 2.89 Å long, and changing most at 2.69).", "For the three strongest lines above 50 cm⁻¹, the sites with at least 15% of the kinetic energy are: Se3 (42%), Se2 (28%) and Se1 (19%) in the A1 line at 194 cm⁻¹; Se1 (44%), Se3 (32%) and Sb (16%) in the B2 line at 194 cm⁻¹; Se1 (43%), Se3 (30%) and Sb (21%) in the A1 line at 201 cm⁻¹. An element's sites are numbered in the structure's order.", "With a least direct gap of only 1.77 eV in r²SCAN+rVV10, the Raman strengths are rough, and in our test a gap of 1.2 eV gave ZnO the wrong strongest line. They grow fast as a gap narrows, so any error in the gap shows in them, and a laser of 2.33 eV that is near the real gap, or above it, gives other strengths, by resonance.", "The lowest frequency is too near zero to tell whether the crystal would distort, since for such a vibration a real one under 20 cm⁻¹ can't be told from an imaginary one.", "Polar modes are given at their transverse frequencies, with only the Raman area that is scattered within about 15 cm⁻¹ of those. Their longitudinal and oblique waves scatter at other frequencies, up to 438 cm⁻¹, and are left out of the lines, the total and the shares.", "The remaining notes are on the crystal's structure and ground state.", "In a separate calculation of its elastic constants at 0 K, a strain lowered the structure's energy, so it came out mechanically unstable. These values are for it undistorted."]}, "run_times": {"this_property": ["r²SCAN+rVV10 finite-difference Γ-point phonons with their ground state (10 atoms, 60 k-points): 80 s on 16 vCPUs (Intel Xeon).", "r²SCAN DFPT permittivity and Born charges with their ground state (10 atoms, 60 k-points, further k-points of its own for the field's response): 74 s on 4 vCPUs (AMD EPYC 9R45).", "r²SCAN DFPT Raman tensors and χ⁽²⁾ with their ground state (10 atoms, 36 k-points, 243-point k-mesh for the density and further k-points of its own for the field's response): 5.4 min on 16 vCPUs (AMD EPYC).", "Together these used 1.9 vCPU-hours."]}}